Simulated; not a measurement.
{"formula": "BaHfSe2S", "space_group": "P4/mmm", "property": "phonon spectrum", "method": {"name": "harmonic phonons by finite displacements in r²SCAN+rVV10", "program": "Our DFT code for the forces and phonopy 4.13 for the interpolation, with our own scripts for the force constants and sums", "known_error": "In our tests of r²SCAN, 11 of 136 crystals with a measured structure had an imaginary mode, and in 7 crystals whose lowest mode was at 20i to 73i cm⁻¹, VASP's lay within 9 cm⁻¹ of it."}, "notes": ["The force constants are from frozen waves at 7 distinct wavevectors, on a superlattice that is at least 14 Å across.", "The LO–TO splitting is from Born charges and ε∞ found by perturbation theory in our DFT code with r²SCAN.", "The optical frequencies at Γ are without the shift of the longitudinal modes.", "The zone's boundary is listed only where a wave doubles the cell.", "The dispersion's lines are in the reciprocal axes of the conventional cell, and run from Γ up to the wave that doubles the primitive cell. A point with * is interpolated, which is least sure for the lowest branches, and can make a real mode imaginary. At ζ = 0 the longitudinal modes have their shift for that direction.", "A negative frequency is an imaginary one.", "The values leave out spin–orbit coupling.", "The remaining notes are on the crystal's structure and ground state.", "With spin–orbit coupling a gap in r²SCAN+rVV10 is usually too narrow, so it needn't be nearer the real one than the gap without."], "caution": "Some of these results are doubtful; see the notes after them.", "structure": {"cell": {"a": 5.226, "c": 4.934}, "sites": [["Ba", "1a", 0, 0, 0], ["Hf", "1d", 0.5, 0.5, 0.5], ["Se", "2e", 0, 0.5, 0.5], ["S", "1c", 0.5, 0.5, 0]], "relaxed_in": "r²SCAN+rVV10", "starting_structure": "a calculated one from the Alexandria database"}, "values": {"has_imaginary_modes": true, "most_imaginary_frequency_cm-1": -82, "most_imaginary_at": "A", "highest_frequency_cm-1": 441, "optical_frequencies_at_gamma_cm-1": [-13, -13, 28, 48, 48, 56, 58, 65, 65, 227, 227, 327], "highest_longitudinal_frequency_at_gamma_cm-1": 425, "frequencies_at_zone_boundary_cm-1": {"A": [-82, -82, -57, 43, 43, 59, 119, 150, 150, 155, 155, 174, 188, 222, 395], "R": [-72, 38, 41, 44, 59, 77, 80, 88, 132, 151, 163, 171, 217, 221, 413], "M": [-46, 29, 29, 45, 53, 86, 86, 114, 114, 128, 169, 169, 202, 271, 339], "X": [25, 34, 36, 49, 54, 59, 71, 83, 84, 86, 118, 171, 227, 260, 333], "Z": [28, 28, 37, 37, 56, 56, 74, 85, 94, 134, 134, 167, 217, 217, 441]}, "dispersion_cm-1": {"(ζ, 0, 0)": {"ζ = 0": [-13, 0, 0, 0, 20, 28, 48, 56, 58, 63, 65, 152, 227, 273, 327], "ζ = 1/8*": [-9, 14, 16, 29, 33, 45, 52, 57, 60, 66, 68, 154, 227, 272, 328], "ζ = 1/4*": [13, 25, 28, 41, 49, 57, 59, 70, 72, 77, 82, 159, 227, 269, 330], "ζ = 3/8*": [22, 32, 34, 47, 55, 59, 65, 80, 82, 82, 109, 167, 227, 263, 332], "ζ = 1/2": [25, 34, 36, 49, 54, 59, 71, 83, 84, 86, 118, 171, 227, 260, 333]}, "(ζ, ζ, 0)": {"ζ = 0": [-13, 0, 0, 0, 20, 28, 48, 56, 58, 63, 65, 152, 227, 273, 327], "ζ = 1/8*": [-6, 22, 38, 38, 40, 48, 52, 59, 62, 74, 78, 153, 225, 273, 329], "ζ = 1/4*": [6, 35, 41, 46, 49, 69, 73, 79, 85, 102, 115, 156, 217, 273, 333], "ζ = 3/8*": [-32, 30, 38, 43, 52, 81, 83, 105, 107, 122, 153, 164, 207, 272, 337], "ζ = 1/2": [-46, 29, 29, 45, 53, 86, 86, 114, 114, 128, 169, 169, 202, 271, 339]}, "(0, 0, ζ)": {"ζ = 0": [-13, -13, 0, 0, 0, 48, 48, 48, 56, 65, 65, 123, 227, 227, 425], "ζ = 1/8*": [11, 11, 29, 29, 39, 51, 51, 59, 66, 73, 73, 125, 228, 228, 430], "ζ = 1/4*": [21, 21, 42, 42, 54, 54, 62, 66, 89, 99, 99, 139, 227, 227, 439], "ζ = 3/8*": [26, 26, 41, 41, 56, 56, 72, 78, 95, 124, 124, 158, 221, 221, 442], "ζ = 1/2": [28, 28, 37, 37, 56, 56, 74, 85, 94, 134, 134, 167, 217, 217, 441]}}, "density_of_states": {"bin_width_cm-1": 25, "percent_of_modes": [3, 17, 18, 9, 9, 8, 8, 0, 6, 5, 2, 0, 0, 1, 1, 2, 2, 1], "percent_imaginary": 6.3}, "mean_frequency_cm-1": null, "zero_point_energy_meV_per_atom": null, "vibrational_entropy_J_per_K_mol_atoms": null, "isochoric_heat_capacity_J_per_K_mol_atoms": null}, "ground_state": {"method": "r²SCAN+rVV10", "program": "our DFT code", "energy_above_hull_meV_per_atom": 73, "magnetic_order": "none"}, "notes_on_the_results": {"notes": ["There are imaginary modes at 5 of the 7 wavevectors that were calculated. The lowest calculated mode is 82i cm⁻¹ at A. It has 59% of its kinetic energy on Se and 36% on S. S moves furthest. So the crystal would distort at 0 K, unless zero-point motion prevents it. Heat can make such a structure stable, which harmonic phonons can't show.", "The sums over the modes don't count as values, since they need every mode to be real. With every imaginary mode, which is 6.3% of all, taken as a real one of the same size, the sums over the zone give a mean frequency of 121 cm⁻¹, a zero-point energy of 22.4 meV per atom, and at 298 K an entropy of 46.5 and a heat capacity of 23.9 J/(K·mol of atoms). The lowest gap in the spectrum runs from 174 to 188 cm⁻¹.", "The remaining notes are on the crystal's structure and ground state.", "At its size, the gap in r²SCAN+rVV10 is typically 20 to 40% too narrow, by our tests, and can be under half the real one."]}, "run_times": {"this_property": ["Our DFT code, r²SCAN+rVV10 single point (5 atoms, 432 k-points): 19 s on 4 vCPUs (Intel Xeon).", "Our DFT code, r²SCAN+rVV10 single point, 25 runs: from 7 s (5 atoms, 432 k-points) to 85 s (20 atoms, 108 k-points) on 16 vCPUs, summing to 11 min.", "Our DFT code, r²SCAN DFPT permittivity and Born charges with their ground state (5 atoms, 180 k-points, 9×9×9 k-mesh for the density and further k-points of its own for the field's response): 3.0 min on 4 vCPUs (Intel Xeon).", "phonopy, phonon spectrum and thermal properties from given force constants (5 atoms): 2 s on 4 vCPUs (AMD EPYC).", "phonopy, phonon density of states from given force constants (5 atoms): 2 s on 4 vCPUs (AMD EPYC).", "phonopy, phonon dispersion from given force constants (5 atoms): 1 s on 4 vCPUs (AMD EPYC).", "Together these used 3.1 vCPU-hours."]}}